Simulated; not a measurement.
{"formula": "K3SnTe3", "space_group": "P2_1/c", "property": "Bader charges", "method": {"name": "r²SCAN+rVV10, with Bader's analysis of the density", "program": "our DFT code", "known_error": "In our tests on over 100 crystals, our DFT code's and VASP's mean charges of an element differed by 0.01 e in the median, and by about 0.3 e at most, in perchlorates, where our DFT code's match a calculation with all the electrons."}, "notes": ["A Bader charge is not an oxidation state: in a salt it's usually smaller, and in an alloy it also counts how the atoms share the space.", "Our own script averages the atoms' charges, and gives any maximum of the density on a bond between two like atoms of a non-metal or metalloid to those atoms.", "The values leave out spin–orbit coupling.", "The remaining notes are on the crystal's structure and ground state.", "The gap in r²SCAN+rVV10 is typically 20 to 30% too narrow, by our tests."], "structure": {"cell": {"a": 9.536, "b": 13.579, "c": 9.538, "beta": 116.34}, "sites": [["K", "4e", 0.003, 0.1553, 0.4883], ["K", "4e", 0.2254, 0.0658, 0.2032], ["K", "4e", 0.4407, 0.7179, 0.7979], ["Sn", "4e", 0.3464, 0.0083, 0.876], ["Te", "4e", 0.1685, 0.6341, 0.4262], ["Te", "4e", 0.2415, 0.1957, 0.8798], ["Te", "4e", 0.3553, 0.5266, 0.0964]], "relaxed_in": "r²SCAN+rVV10", "starting_structure": "a measured one from the Crystallography Open Database"}, "values": {"mean_charges_e": {"K": 0.8, "Sn": 0.6, "Te": -1.0}, "mean_basin_volumes_Å3": {"K": 24.0, "Sn": 26.6, "Te": 58.3}}, "ground_state": {"method": "r²SCAN+rVV10", "program": "our DFT code", "energy_above_hull_meV_per_atom": 0, "magnetic_order": "none"}, "run_times": {"this_property": ["Our DFT code, r²SCAN+rVV10 single point with Bader charges (28 atoms, 48 k-points): 42 s on 16 vCPUs (AMD EPYC)."]}}